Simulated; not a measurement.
{"formula": "KNaThF6", "space_group": "P-3", "property": "electric field gradients and quadrupole couplings", "method": {"name": "r²SCAN", "program": "dft", "known_error": "In our tests on 74 crystals, 83 quadrupole couplings of various elements lay typically 10% from the measured ones, and within 25% four times in five, though small ones can be far off."}, "notes": ["The gradients are for atoms at rest. Vzz is the tensor's principal value of largest size. A coupling is the size of eQVzz/h, for the isotope's tabulated quadrupole moment Q (Stone, IAEA, INDC(NDS)-0833, 2021). A site's number counts its element's sites in the structure's order.", "Spin–orbit coupling is left out, which can move the gradients at and beside Th. In our tests it moved some heavy elements' by next to nothing, and Bi's in Bi₂Se₃ by over half.", "We haven't compared a gradient at Th with measurement, so the known error doesn't cover it.", "The remaining notes are on the crystal's structure and ground state.", "The gap of a halide in r²SCAN is typically 25 to 35% too narrow, by our tests.", "With spin–orbit coupling a gap in r²SCAN is usually too narrow, so it needn't be nearer the real one than the gap without."], "structure": {"cell": {"a": 6.288, "c": 7.864}, "sites": [["K", "2d", "1/3", "2/3", 0.1096], ["Na", "2c", 0, 0, 0.2657], ["Th", "2d", "1/3", "2/3", 0.6234], ["F", "6g", 0.0774, 0.3875, 0.4011], ["F", "6g", 0.1052, 0.381, 0.8247]], "relaxed_in": "r²SCAN", "starting_structure": "a measured one from the Crystallography Open Database"}, "values": {"sites": {"K": {"Vzz_1e21_V_per_m2": -0.22, "asymmetry": 0.0, "isotope": "39K", "quadrupole_coupling_size_MHz": 0.314, "highest_NQR_line_MHz": 0.157}, "Na": {"Vzz_1e21_V_per_m2": 1.59, "asymmetry": 0.0, "Vzz_axis": "along c", "isotope": "23Na", "quadrupole_coupling_size_MHz": 4.0, "highest_NQR_line_MHz": 2.0}, "Th": {"Vzz_1e21_V_per_m2": -15.6, "asymmetry": 0.0, "isotope": "229Th", "quadrupole_coupling_size_MHz": 1170, "highest_NQR_line_MHz": 351}, "F1": {"Vzz_1e21_V_per_m2": 2.68, "asymmetry": 0.58}, "F2": {"Vzz_1e21_V_per_m2": 2.2, "asymmetry": 0.58}}}, "ground_state": {"method": "r²SCAN", "program": "dft", "energy_above_hull_meV_per_atom": 0, "magnetic_order": "none"}, "run_times": {"this_property": ["r²SCAN single point with electric field gradients (18 atoms, 144 k-points): 17 s on 4 vCPUs (AMD EPYC)."]}}